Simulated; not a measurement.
{"formula": "La3Ge3Br2", "space_group": "C2/m", "property": "optical response and colour of a metal", "method": {"name": "r²SCAN+rVV10", "program": "dft", "known_error": "In our tests on 21 metals, its reflectance near 633 nm missed the measured one by 4 percentage points in the median, but by 19 to 28 in copper, TiN and AuAl₂, and in an earlier test by 38 in VN."}, "notes": ["The spectrum is that of independent particles, without local fields or spin–orbit coupling. The free electrons' damping isn't calculated, but taken as 0.1 eV. The transitions between bands are smeared by 0.1 eV, and their lifetimes, which would smooth peaks and dips, are left out.", "A reflectance is a flat surface's at normal incidence, and the colour is that of its mirror reflection in daylight. They and ε are means over polarisations. The film is free-standing and has that mean ε, and the sunlight is AM1.5G. The sphere is far smaller than the wavelength, and a value for a range is a mean over photon energy.", "r²SCAN+rVV10 misplaces the f levels of La, so the transitions from or to them are unreliable.", "The lowest plasmon is taken as the first energy at which ε₁ rises through zero with an ε₂ under 2, or under 5 if that zero is sharp. The strongest peak of energy loss can lie far higher. Over 8 eV ε₁ often grazes zero, so the plasmon can be many eV wide, and another zero could have counted. Its energy hasn't been tested against measurement."], "values": {"unscreened_plasma_energy_of_free_electrons_eV": 1.84, "least_unscreened_plasma_energy_over_polarisations_eV": 0.73, "polarisation_of_plasmon_and_onset": "in the direction in which the crystal conducts best", "lowest_plasmon_eV": 11.49, "interband_onset_eV": null, "reflectance_percent": {"450 nm": 39, "550 nm": 37, "633 nm": 35, "650 nm": 35}, "permittivity_at_633_nm": {"ε1": 9.7, "ε2": 9.6}, "interband_ε2": {"0.5 eV": 17, "0.75 eV": 10, "1 eV": 9.9, "1.25 eV": 6.7, "1.5 eV": 6.9, "2 eV": 9.4, "3 eV": 11, "5 eV": 6.8}, "colour_CIELAB": {"L*": 67, "a*": -1, "b*": -2, "C*": 3}, "sunlight_absorbed_by_an_opaque_piece_percent": 62, "daylight_through_a_10_nm_film_percent": 38, "width_of_hyperbolic_range_eV": 0.0, "absorption_of_a_small_sphere_in_water_um2_per_um3": {"400 to 700 nm": 11, "700 to 1350 nm": 6.5}, "mean_interband_ε2_from_800_to_2500_nm": 9.4}, "structure": {"cell": {"a": 18.658, "b": 4.337, "c": 10.878, "beta": 98.07}, "sites": [["La", "4i", 0.0312, 0, 0.3307], ["La", "4i", 0.1125, 0, 0.9888], ["La", "4i", 0.1771, 0, 0.6467], ["Ge", "4i", 0.4076, 0, 0.2199], ["Ge", "4i", 0.4323, 0, 0.4552], ["Ge", "4i", 0.4769, 0, 0.8843], ["Br", "4i", 0.2008, 0, 0.3692], ["Br", "4i", 0.2753, 0, 0.8913]], "relaxed_in": "r²SCAN+rVV10", "starting_structure": "a measured one from the Crystallography Open Database"}, "ground_state": {"method": "r²SCAN+rVV10", "program": "dft", "energy_above_hull_meV_per_atom": 0, "magnetic_order": "none"}, "notes_on_the_results": {"notes": ["The free electrons' plasma energy is 1.84 eV (2.8 along b, 1.3 along c and 0.7 perpendicular to the bc plane). The plasmon is given for light polarised in the direction in which the crystal conducts best. That polarisation's ε₁ first rises through zero at 0.87 eV, but with an ε₂ of 16 that is too damped to count as a plasmon. The lowest zero that is sharp, or has little loss, is the plasmon at 11.49 eV.", "Up to 8 eV, the mean ε₂ of the transitions between bands has a local peak of 12 at 2.6 eV. For light polarised in the direction in which the crystal conducts best, the ε₂ of the transitions between bands is already over 1 at 0.3 eV, the lowest energy that is looked at, so no onset is given. A clear window, in which it stays under 1 just above the plasmon, is looked for only where the plasmon lies under 5 eV.", "At 633 nm, by axis, ε is 6.1 + 5.0i along b, 10 + 16i along c and 13 + 7.9i perpendicular to the bc plane. Depending on the polarisation, the reflectance runs from 25 to 45%, a contrast of 19 points by the unrounded values.", "Between 0.5 and 5 eV, a small sphere of it in water absorbs with its most prominent peak at 1.27 eV, where its cross-section for each volume is 8.5 μm² per μm³ and ε is −1.2 + 6.4i for the polarisation that absorbs most. By 5 eV that cross-section has risen further, to 58. The sphere's plasmon needs ε₁ near −3.5 and a small ε₂.", "From 5.98 eV to 6.77 eV, ε₁ is negative for one polarisation and positive for another, and that is the widest of several such stretches. But to count as hyperbolic it has to be larger in size than ε₂ in both, and no such range is 0.05 eV wide. Within that stretch it comes nearest at 6.60 eV, where ε is −1.5 + 5.8i along c and 1.1 + 6.1i along b."]}, "run_times": {"this_property": ["r²SCAN+rVV10 single point with independent-particle optics (16 atoms, 150 k-points, 191 empty bands): 57 min on 16 vCPUs (AMD EPYC)."]}}